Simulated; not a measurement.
{"formula": "RbK2VSe4", "space_group": "I-42m", "property": "refractive index and optical absorption", "method": {"name": "r²SCAN+rVV10 by independent particles, moved to HSE06's gap, without excitons, local fields, phonons or spin–orbit coupling", "program": "dft", "known_error": "In our tests on 54 crystals with direct gaps over 1.2 eV, it missed the refractive index measured below the gap by 3% on average, while Abbe numbers were about a quarter too high, and absorption near the edge was often only half the measured."}, "notes": ["The onsets share the error of HSE06's gap. We have no test on such crystals, and in our tests on other compounds of early transition metals HSE06 was usually wider than the measured gap, mostly an edge of absorption, by 0.4 to 1.0 eV.", "Coordinates of k are in the reciprocal axes of the conventional cell.", "The remaining notes are on the crystal's structure and ground state.", "The gap in r²SCAN+rVV10 is typically 20 to 30% too narrow, by our tests."], "caution": "Some of these results are doubtful; see the notes after them.", "values": {"refractive_index_at_long_wavelengths": 2.28, "electronic_permittivity": 5.22, "refractive_index_at_589_nm": 2.84, "refractive_index_at_589_nm_by_polarisation": {"across c": 2.86, "along c": 2.81}, "birefringence_at_long_wavelengths": 0.004, "birefringence_at_589_nm": 0.047, "abbe_number": null, "onset_of_direct_absorption_at_1_per_μm_eV": 2.0, "onset_above_band_gap_eV": 0.03, "onset_of_direct_absorption_at_10_per_μm_eV": 2.35, "direct_absorption_at_589_nm_per_μm": 4.6, "efficiency_of_an_ideal_solar_cell_0.5_μm_thick_by_direct_absorption_percent": 22.5}, "structure": {"cell": {"a": 7.846, "c": 8.15}, "sites": [["Rb", "2a", 0, 0, 0], ["K", "4c", 0, 0.5, 0], ["V", "2b", 0, 0, 0.5], ["Se", "8i", 0.1689, 0.1689, 0.3386]], "relaxed_in": "r²SCAN+rVV10", "starting_structure": "a calculated one from the Open Quantum Materials Database"}, "ground_state": {"method": "r²SCAN+rVV10", "program": "dft", "energy_above_hull_meV_per_atom": 54, "magnetic_order": "none"}, "notes_on_the_results": {"notes": ["Every transition is moved up by 0.66 eV, which makes the least direct gap 1.96 eV, as in HSE06. That is also its band gap.", "The transition across r²SCAN+rVV10's least direct gap, at the zone-boundary point k = (0, 0, 1), is weak: its Kane energy 2|p|²/m is 0.51 eV, as a mean over polarisations (0.00 across c and 1.5 along c). That is summed over the 2 transitions within about 0.03 eV of the lowest. The first transition at that point whose mean Kane energy is 1 eV or more lies 1.22 eV higher.", "Some polarisation reaches 1 per μm at 1.96 eV, and at 2.05 eV all of them do, a spread of 0.08 eV. By axis, it is first reached at 2.05 eV across c and 1.96 eV along c.", "Up to 9 eV, the mean ε₂, smoothed by 0.1 eV, has 7 peaks, of which the lowest in energy and the most prominent are 4.8 at 2.8 eV, 5.8 at 3.7 eV, 8.8 at 4.5 eV and 5.6 at 5.9 eV.", "Light of 589 nm lies above the direct gap, so the index there is the real part of a complex one, which we haven't tested and which can change fast with the wavelength. The mean index rises by 0.2266 from 656 to 486 nm, for an Abbe number of 8.1, which doesn't count, since the crystal absorbs at or near those wavelengths.", "Sunlight (AM1.5G) offers 15.5 mA/cm² above the band gap of 1.96 eV, of which a film 500 nm thick on a mirror, with no reflection at its front, absorbs 14.7. With only the radiative loss of a perfect absorber with that gap, a film's efficiency would be 22.5%.", "Spin–orbit coupling, which is left out, narrows the band gap by 0.05 eV, and may move the onsets by as much."]}, "run_times": {"this_property": ["HSE06 single point (8 atoms, 4×4×4 k-mesh): 24 s on 16 vCPUs (Intel Xeon).", "r²SCAN+rVV10 single point with independent-particle optics (8 atoms, 4×4×4 k-mesh, 102 bands, k·p interpolation between the k-points): 52 s on 4 vCPUs (Intel Xeon).", "r²SCAN+rVV10 single point with independent-particle optics (8 atoms, 4×4×4 k-mesh, 1 k-point for the optics, 19 empty bands): 35 s on 4 vCPUs (Intel Xeon).", "Together these used 12 vCPU-minutes."]}}